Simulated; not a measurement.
{"formula": "BaLaAgSi3", "space_group": "Fmmm", "property": "relaxed structure and formation energy", "method": {"name": "r²SCAN", "program": "dft", "known_error": "On alloys and other crystals with few anions or none in our tests, it missed measured formation enthalpies by 0.05 eV per atom and volumes by 1.5% on average. Its competing phases and elements may have used any of our builds. Put on one zero, their energies agreed within 0.13 meV per atom in nine of ten, but about one magnetic run in fifty ended in another state."}, "notes": ["A learned potential took the relaxation's first steps, and DFT finished it. No distortion of lower symmetry was looked for, except any that an order of spins or orbitals brings, so the crystal may be unstable against one.", "The hull is built from a list of measured and predicted phases of these elements, in the same method. Most of those were relaxed by a learned potential and then loosely by DFT, which in a few left the potential's cell as it was.", "In our tests the cohesive energies of 22 transition metals missed by 0.4 eV per atom on average, and a compound carries its elements' errors in proportion.", "The states at the Fermi level are averaged over about 0.1 eV.", "A label such as Si1 counts that element's sites, in the structure's order.", "Our list of phases has no other structure of this formula, so none was compared."], "values": {"formation_energy_eV_per_atom": -0.605, "energy_above_hull_meV_per_atom": 26, "cohesive_energy_eV_per_atom": 4.41, "band_gap_eV": 0.0, "states_at_fermi_level_per_eV_per_atom": 0.56, "unenhanced_sommerfeld_coefficient_mJ_per_K2_per_mol_of_atoms": 1.32, "density_g_per_cm3": 5.3, "volume_Å3_per_atom": 24.44, "magnetic_order": "none", "dimensions_of_bonding": 3, "is_polar": false, "nearest_neighbours_Å": {"Si–Si": 2.34, "Ag–Si": 2.52, "La–Si": 3.23, "Ba–Ag": 3.39}, "neighbours": {"Ba": "4 Ag at 3.39 Å and 8 Si (4 at 3.43 and 4 at 3.46 Å)", "La": "10 Si (2 at 3.23, 4 at 3.25 and 4 at 3.45 Å) and 2 Ag at 3.45 Å", "Ag": "3 Si (2 at 2.52 and 1 at 2.67 Å), 4 Ba at 3.39 Å and 2 La at 3.45 Å", "Si1": "2 Si at 2.38 Å (121° apart), 1 Ag at 2.67 Å, 2 La at 3.23 Å and 4 Ba at 3.43 Å", "Si2": "2 Si at 2.34 and 2.38 Å, 1 Ag at 2.52 Å, 4 La (2 at 3.25 and 2 at 3.45 Å) and 2 Ba at 3.46 Å"}, "lowest_mixture_of_other_formulas": [{"formula": "Ba2AgSi3", "space_group": "Fddd", "share_of_atoms": 0.5, "formation_energy_eV_per_atom": -0.518, "structure_is_from": "the Materials Project"}, {"formula": "La2AgSi3", "space_group": "Fmmm", "share_of_atoms": 0.5, "formation_energy_eV_per_atom": -0.743, "structure_is_from": "OQMD"}], "energy_above_that_mixture_meV_per_atom": 26}, "structure": {"cell": {"a": 8.46, "b": 9.279, "c": 14.944}, "sites": [["Ba", "8f", 0.25, 0.25, 0.25], ["La", "8h", 0, 0.2395, 0], ["Ag", "8i", 0, 0, 0.3354], ["Si", "8i", 0, 0, 0.1568], ["Si", "16n", 0.2446, 0, 0.0782]], "relaxed_in": "r²SCAN", "before_relaxation": {"source": "a guess, made by putting other elements into a known structure and scaling its cell", "space_group": "Fmmm", "cell": {"a": 8.58, "b": 9.252, "c": 14.92}, "sites": [["Ba", "8f", 0.25, 0.25, 0.25], ["La", "8h", 0, 0.2425, 0], ["Ag", "8i", 0, 0, 0.3336], ["Si", "8i", 0, 0, 0.1625], ["Si", "16n", 0.2449, 0, 0.0806]]}}, "notes_on_the_results": {"notes": ["The formation energy is relative to bcc Ba, double hcp La, fcc Ag and diamond Si.", "No lower state came from starting with parallel or opposed spins."]}, "run_times": {"relaxation_and_ground_state": ["The learned potential PET-MAD, first guess at the structure, which DFT may not use (12 atoms): 10 s on 4 vCPUs (AMD EPYC).", "r²SCAN single point, 8 runs (12 atoms): from 11 s (128 k-points, light settings) to 35 s (128 k-points, spin-polarised, light settings) on 4 vCPUs (AMD EPYC), summing to 2.7 min.", "r²SCAN single point, 4 runs (24 atoms, spin-polarised, light settings): from 15 s to 26 s (both of those: 64 k-points) on 16 vCPUs, summing to 74 s.", "r²SCAN relaxation (12 atoms, 147 k-points, 5 steps): 15 s on 16 vCPUs (AMD EPYC).", "r²SCAN single point with band energies (12 atoms, 189 k-points, bands at 137 k-points): 19 s on 16 vCPUs (AMD EPYC).", "Together these used 40 vCPU-minutes."]}}